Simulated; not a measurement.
{"formula": "Ta9VO25", "space_group": "I-4", "property": "large polarons", "method": {"name": "r²SCAN, by Fröhlich's model and Feynman's solution of it, from the band masses, the Born charges and the vibrations at Γ", "program": "dft", "known_error": "In our tests on six simple semiconductors and halides, the electrons' coupling lay within 20% of the value that follows from measurements in five (listed by Devreese, arXiv:cond-mat/0004497) and was half of it in CuCl (whose measured phonon we took from memory), and holes, edges of d or f bands and compounds of Pb, Bi or Po weren't tested."}, "notes": ["Spin–orbit coupling is left out. Where an edge is made of the levels of Ta, other than s levels, it can change that carrier's mass severalfold, and the other values change with the mass.", "Masses are in electron masses, at the polar phonons' energy from each band edge, and α is the Fröhlich coupling. The model leaves out short-range forces, which can trap a carrier whatever its α.", "Here k is in the reciprocal vectors of the cell that is given.", "The remaining notes are on the crystal's structure and ground state.", "In our tests on thirteen oxides of pentavalent V, the gap in r²SCAN was from 13% narrower than the measured one to 30% wider, and more often wider."], "values": {"electron_frohlich_coupling": 5.52, "electron_polaron_binding_meV": null, "electron_polaron_mass_m_e": null, "hole_frohlich_coupling": 6.22, "hole_polaron_binding_meV": null, "hole_polaron_mass_m_e": null, "mean_longitudinal_polar_phonon_meV": 71}, "structure": {"cell": {"a": 15.733, "c": 3.828}, "sites": [["Ta", "2a", 0, 0, 0], ["Ta", "8g", 0.1033, 0.2201, 0.9982], ["Ta", "8g", 0.1184, 0.6764, 0.997], ["V", "2c", 0, 0.5, 0.25], ["O", "2b", 0, 0, 0.5], ["O", "8g", 0.0113, 0.7211, 0.9953], ["O", "8g", 0.0521, 0.1157, 0], ["O", "8g", 0.0562, 0.4274, 0.4887], ["O", "8g", 0.1128, 0.2524, 0.4973], ["O", "8g", 0.1475, 0.6585, 0.5023], ["O", "8g", 0.1766, 0.7833, 0.0066]], "relaxed_in": "r²SCAN", "starting_structure": "a calculated one from the Materials Project"}, "ground_state": {"method": "r²SCAN", "program": "dft", "energy_above_hull_meV_per_atom": 0, "magnetic_order": "none"}, "notes_on_the_results": {"notes": ["ε∞ is 4.73 and ε₀ is 41.9, and 1/ε∞ − 1/ε₀, as a mean over directions, is 0.187. The longitudinal polar modes that screen most lie between 38 and 123 meV. One mean stands for them only roughly.", "Electrons, at Γ: the conductivity mass is 2.8, and α uses ⟨√m⟩² = 4.4. Summed over the polar modes, α is 5.52, and with a mean phonon of 75 meV the length √(ħ/2mω) is 3.4 Å. The polaron is bound by 454 meV, and its mass is 45. With the band's anisotropy, the coupling adds to the polaron's mass, to first order, as α = 9.83 would in a round band. By direction and band, the masses run from about 0.82 to 25 or more, so one mass stands for them only roughly. The polaron's binding and mass count as no value, since so strongly coupled a carrier may well trap itself and hop, which a large polaron's model doesn't describe.", "Holes, at the zone-boundary point k = (0.5, 0.5, 0.5): the conductivity mass is 7.5, and α uses ⟨√m⟩² = 5.0. Summed over the polar modes, α is 6.22, and with a mean phonon of 71 meV the length √(ħ/2mω) is 3.3 Å. The polaron is bound by 497 meV, and its mass is 60. By direction and band, the masses run from about 3.7 to 13 or more, so one mass stands for them only roughly. The polaron's binding and mass count as no value, since so strongly coupled a carrier may well trap itself and hop, which a large polaron's model doesn't describe. Another valley at a point near k = (1, 0, 0.05), 0.11 eV further from the gap, is left out.", "Each band within 0.12 eV of an edge is calculated out to 0.4 Å⁻¹ from it, and interpolated smoothly between the calculated directions. The conductivity mass is from the carriers' mean squared speed in those bands, by Boltzmann's weights. Their kT is set to two fifths of the phonons' energy, so that a parabolic band's current would be carried at that energy.", "For the coupling and the range of masses, a band is taken as a parabola in each direction, which understates α and the polaron's mass where it flattens further out. Where it doesn't reach the phonons' energy, the parabola is fitted where it comes nearest to that, and is rough. In the coupling, a split-off band counts by its Boltzmann factor at 300 K, or is left out if it's over 0.04 eV away and flat in some direction. A polaron's mass is the conductivity mass times the factor that Feynman's whole solution gives for the ellipsoid that best fits its band."]}, "run_times": {"this_property": ["r²SCAN DFPT Γ-point phonons, permittivity and Born charges with their ground state (35 atoms, 24 k-points, 160-point k-mesh for the field's response in a reduced basis): 72 min on 16 vCPUs (AMD EPYC).", "r²SCAN single point with band energies, 5 runs (35 atoms, 24 k-points): from 14 s (bands at 9 k-points) to 71 s (bands at 98 k-points) on 16 vCPUs (AMD EPYC), summing to 2.6 min.", "Together these used 20 vCPU-hours."]}}